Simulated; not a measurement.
{"material": "amorphous In₃₈Al₂₉Sn₁₇Ga₁₆ oxide", "nominal_atomic_percent": {"Al": 11.22, "Ga": 6.19, "In": 14.7, "O": 61.32, "Sn": 6.58}, "how_its_cells_were_made": "The learned potential PET-MAD-S 1.6 cooled 6 melts of about 100 atoms (starting temperature 3200 to 3800 K) at 70 to 83 K/ps, with its pressure corrected to DFT's, to 45% of their starting temperature, and then to 300 K in a few ps. VASP, in r²SCAN+rVV10 without spin, then relaxed each glass's atoms and volume at 0 K. Springs kept the hot anions from pairing. So fast a quench leaves more disorder than a real glass has, and the composition may really crystallise or unmix.", "cell": "Number 2 of 6. One cell's values scatter about the glass's.", "atoms_in_the_cell": {"Al": 11, "Ga": 6, "In": 15, "O": 60, "Sn": 6}, "structure": {"method": "A learned potential's quench, last relaxed in r²SCAN+rVV10 by our DFT code.", "cubic_cell_side_angstrom": 10.598, "positions_angstrom": {"Al": [[8.28, 0.83, 1.62], [5.73, 4.34, 7.63], [8.66, 5.94, 3.33], [6.09, 9.65, 1.1], [8.86, 8.0, 5.73], [8.44, 8.34, 1.27], [8.69, 0.09, 9.44], [4.67, 4.59, 5.06], [3.63, 1.15, 0.24], [10.38, 10.29, 3.5], [3.57, 3.0, 2.79]], "Ga": [[3.06, 6.3, 3.04], [1.16, 4.36, 2.96], [9.01, 7.99, 8.67], [3.66, 7.83, 0.29], [3.75, 4.36, 0.19], [7.46, 10.05, 4.2]], "In": [[5.15, 1.33, 5.12], [0.06, 10.43, 6.79], [6.28, 8.41, 7.4], [7.28, 1.46, 7.2], [1.22, 8.07, 8.54], [8.17, 5.12, 6.54], [0.65, 9.88, 0.67], [3.38, 9.98, 2.92], [0.77, 5.72, 5.69], [1.9, 2.2, 5.07], [7.78, 3.1, 10.03], [6.3, 6.39, 10.29], [10.22, 3.14, 7.79], [3.68, 6.32, 7.98], [9.2, 2.57, 4.39]], "O": [[9.61, 9.45, 1.99], [3.1, 3.8, 4.45], [5.33, 3.49, 3.6], [10.18, 8.41, 6.94], [4.44, 10.43, 1.11], [5.75, 6.23, 8.28], [1.86, 0.93, 0.31], [8.51, 4.17, 3.25], [2.96, 4.76, 2.04], [9.9, 3.64, 9.8], [9.39, 1.13, 3.01], [7.07, 8.37, 5.12], [4.71, 3.84, 9.14], [10.13, 5.11, 7.17], [1.94, 6.79, 7.04], [10.41, 6.73, 9.35], [1.63, 2.61, 2.44], [1.53, 2.8, 7.14], [5.36, 5.09, 1.04], [7.73, 10.05, 0.38], [6.21, 4.98, 5.93], [9.57, 1.07, 8.0], [0.19, 4.47, 1.38], [6.88, 6.0, 3.29], [7.81, 4.93, 0.51], [3.74, 7.77, 2.18], [7.26, 1.05, 5.1], [9.24, 9.46, 4.68], [5.63, 10.43, 6.84], [3.36, 1.26, 6.37], [8.03, 7.17, 7.18], [1.83, 9.89, 7.69], [1.37, 6.13, 3.72], [8.66, 2.97, 6.3], [4.35, 6.26, 4.38], [2.21, 3.45, 9.86], [7.39, 4.17, 8.31], [7.33, 2.4, 1.36], [0.43, 0.74, 4.97], [10.09, 9.42, 9.55], [5.39, 8.34, 10.5], [7.33, 1.3, 9.23], [3.41, 6.17, 10.08], [9.29, 6.79, 1.92], [6.87, 0.09, 2.59], [5.53, 2.62, 6.87], [3.64, 1.35, 3.67], [3.91, 4.55, 6.83], [4.85, 9.33, 4.19], [8.16, 7.42, 10.3], [3.88, 1.09, 9.07], [9.3, 6.48, 4.88], [1.36, 9.87, 2.76], [6.8, 8.25, 2.06], [4.22, 8.39, 7.82], [7.89, 9.49, 8.23], [9.69, 1.19, 0.35], [0.37, 3.77, 4.6], [4.1, 2.62, 1.1], [2.11, 8.63, 10.37]], "Sn": [[3.76, 10.31, 7.6], [3.33, 2.83, 8.04], [5.73, 7.6, 3.68], [9.66, 5.65, 0.21], [0.73, 2.63, 0.49], [6.68, 4.12, 2.25]]}}, "density": {"method": "The volume that VASP's r²SCAN+rVV10 gave after the learned potential's quench.", "known_error": "It was 4% from the measured density (root mean square) in 45 oxide glasses and dense films.", "g_per_cm3": 5.73}, "thermal_conductivity": {"method": "Calculated by the harmonic theory of Allen and Feldman, in r²SCAN+rVV10 without spin, by our plane-wave PAW DFT code. That relaxed the cell's atoms again at its volume, to 0.003 eV/Å, and found its force constants by perturbation theory, at 500 eV and Γ. They were interpolated to 4×4×4 wavevectors, with the long-ranged forces of the Born charges. A mode's diffusivity sums its couplings to the others by the heat flux, and we gave that sum's delta function a Gaussian's standard deviation of 1.2 meV, which is four spacings of the lower half of the modes. The modes have Bose–Einstein statistics, and the structure is frozen at every temperature. Anharmonicity, the long free paths of sound waves, any electrons' heat and a film's interfaces are left out.", "known_error": "It usually reads low, and it failed its check on films. For about 55 bulk oxide glasses at room temperature, it gave a median 0.8 of the measured value, and 0.65 to 1.1 for eight in ten. About a quarter of those were measured as diffusivities, which we multiplied by our own heat capacities. For 19 oxide and nitride films the median was 0.8 too, but that range was 0.5 to 1.6, and it predicted the changes between one laboratory's films no better than assuming none. In–Zn and In–Ga–Zn oxides read 0.45 to 0.75, and no oxide of Hf or Zr could be checked. Other temperatures are nearly unchecked, and the cold values can be much lower still, as Si₃N₄'s was at 100 K.", "at_300_k_w_per_m_k": 0.812, "along_x_y_and_z_at_300_k_w_per_m_k": [0.841, 0.822, 0.771], "by_temperature_w_per_m_k": {"100 K": 0.403, "150 K": 0.553, "200 K": 0.667, "250 K": 0.751, "300 K": 0.812, "400 K": 0.888, "500 K": 0.931, "600 K": 0.957}}, "dielectric_response": {"method": "Perturbation theory in r²SCAN+rVV10 by our DFT code, on a shifted 2×2×2 mesh, with the ions' part from the harmonic modes at Γ. One soft mode can dominate that part in a cell.", "known_error": "These weren't themselves checked against measurements. In 356 oxide cells both constants were a median 2% above those of a method in VASP, whose static constant erred by about 25% against measured oxides. That one was 1.6 to 1.8 times too high for five of nine films with much La or Zr, and only 0.4 to 0.6 of the four highest measured constants, those of Nb₂O₅, SrTa₂O₆, LaLuO₃ and a bismuth borate.", "electronic_dielectric_constant": 3.84, "static_dielectric_constant": 14.9, "mean_born_charges_e": {"Al": 2.96, "Ga": 2.97, "In": 3.23, "O": -2.04, "Sn": 3.98}}, "run_times": ["r²SCAN+rVV10 relaxation, perturbation theory with a field and Allen–Feldman sums in our DFT code (98 atoms): 554 s on 16 vCPUs (AMD EPYC)."]}